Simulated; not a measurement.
{"formula": "AgSn3Te4", "space_group": "I4/mmm", "property": "electric field gradients and quadrupole couplings", "method": {"name": "r²SCAN+rVV10", "program": "dft", "known_error": "In our tests on 74 crystals, 83 quadrupole couplings of various elements lay typically 10% from the measured ones, and within 25% four times in five, though small ones can be far off."}, "notes": ["The gradients are for atoms at rest. Vzz is the tensor's principal value of largest size. A site's number counts its element's sites in the structure's order.", "Spin–orbit coupling is left out, which can move the gradients at and beside Sn and Te. In our tests it moved some heavy elements' by next to nothing, and Bi's in Bi₂Se₃ by over half."], "values": {"sites": {"Ag": {"Vzz_1e21_V_per_m2": 1.1, "asymmetry": 0.0, "Vzz_axis": "along c (towards a neighbouring Te)"}, "Sn1": {"Vzz_1e21_V_per_m2": 0.67, "asymmetry": 0.0}, "Sn2": {"Vzz_1e21_V_per_m2": -1.48, "asymmetry": 0.0}, "Te1": {"Vzz_1e21_V_per_m2": -15.4, "asymmetry": 0.04}, "Te2": {"Vzz_1e21_V_per_m2": -7.73, "asymmetry": 0.0}}}, "structure": {"cell": {"a": 6.176, "c": 12.343}, "sites": [["Ag", "2a", 0, 0, 0], ["Sn", "2b", 0, 0, 0.5], ["Sn", "4d", 0, 0.5, 0.25], ["Te", "4c", 0, 0.5, 0], ["Te", "4e", 0, 0, 0.2457]], "relaxed_in": "r²SCAN+rVV10", "starting_structure": "a calculated one from the Alexandria database"}, "ground_state": {"method": "r²SCAN+rVV10", "program": "dft", "energy_above_hull_meV_per_atom": 27, "magnetic_order": "none"}, "notes_on_the_results": {"notes": ["By Löwdin's projections, Ag's d orbitals hold 9.90 electrons, and dxy + dx²−y² − (dxz + dyz)/2 − dz² is +0.01, with z along the axis of Vzz. These counts move charge from anions to cations, so they compare only between sites with like neighbours, and to about 0.03 electron. A positive imbalance makes Vzz more positive, but uneven p orbitals, which aren't counted, often outweigh it.", "At Sn1, Sn2, Te1 and Te2, a coarser mesh of k-points may change the gradient by up to a quarter, or by 0.04 × 10²¹ V/m² where it is small.", "The remaining notes are on the crystal's structure and ground state.", "Another structure of this formula, one from Alexandria in space group P2/c, lies 9 meV per atom below the crystal."]}, "run_times": {"this_property": ["r²SCAN+rVV10 single point with electric field gradients, 2 runs (8 atoms): 12 s (2,025 k-points) and 15 s (864 k-points) on 16 vCPUs.", "r²SCAN+rVV10 single point (8 atoms, 392 k-points): 47 s on 4 vCPUs (Intel Xeon).", "Together these used 10 vCPU-minutes."]}}